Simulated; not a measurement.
{"formula": "Ca2TaIr4Ga3", "space_group": "P-4m2", "property": "electric field gradients and quadrupole couplings", "method": {"name": "r²SCAN", "program": "dft", "known_error": "These runs use's own PAW data, which differ from the ground state's."}, "notes": ["The gradients are for atoms at rest. Vzz is the tensor's principal value of largest size. A coupling is the size of eQVzz/h, for the isotope's tabulated quadrupole moment Q (Stone, IAEA, INDC(NDS)-0833, 2021). A site's number counts its element's sites in the structure's order.", "Spin–orbit coupling is left out, which can move the gradients at and beside Ta and Ir. In our tests it moved some heavy elements' by next to nothing, and Bi's in Bi₂Se₃ by over half."], "caution": "Some of these results are doubtful; see the notes after them.", "values": {"sites": {"Ca": {"Vzz_1e21_V_per_m2": -0.42, "asymmetry": 0.51, "isotope": "43Ca", "quadrupole_coupling_size_MHz": 0.411, "highest_NQR_line_MHz": 0.086}, "Ta": {"Vzz_1e21_V_per_m2": 2.33, "asymmetry": 0.0, "isotope": "181Ta", "quadrupole_coupling_size_MHz": 179, "highest_NQR_line_MHz": 38.4}, "Ir1": {"Vzz_1e21_V_per_m2": 26.7, "asymmetry": 0.0, "Vzz_axis": "along c", "isotope": "191Ir", "quadrupole_coupling_size_MHz": 527, "highest_NQR_line_MHz": 263}, "Ir2": {"Vzz_1e21_V_per_m2": 25.5, "asymmetry": 0.0, "Vzz_axis": "along c", "isotope": "191Ir", "quadrupole_coupling_size_MHz": 503, "highest_NQR_line_MHz": 251}, "Ir3": {"Vzz_1e21_V_per_m2": -30.3, "asymmetry": 0.52, "Vzz_axis": "along c (towards a neighbouring Ga)", "isotope": "191Ir", "quadrupole_coupling_size_MHz": 598, "highest_NQR_line_MHz": 312}, "Ga1": {"Vzz_1e21_V_per_m2": 3.04, "asymmetry": 0.0, "isotope": "69Ga", "quadrupole_coupling_size_MHz": 12.6, "highest_NQR_line_MHz": 6.28}, "Ga2": {"Vzz_1e21_V_per_m2": -3.83, "asymmetry": 0.01, "isotope": "69Ga", "quadrupole_coupling_size_MHz": 15.8, "highest_NQR_line_MHz": 7.92}}}, "structure": {"cell": {"a": 4.159, "c": 10.765}, "sites": [["Ca", "2g", 0, 0.5, 0.2728], ["Ta", "1a", 0, 0, 0], ["Ir", "1c", 0.5, 0.5, 0.5], ["Ir", "1d", 0, 0, 0.5], ["Ir", "2g", 0, 0.5, 0.8625], ["Ga", "1b", 0.5, 0.5, 0], ["Ga", "2g", 0, 0.5, 0.6261]], "relaxed_in": "r²SCAN", "starting_structure": "a calculated one from the Alexandria database"}, "ground_state": {"method": "r²SCAN", "program": "dft", "energy_above_hull_meV_per_atom": 63, "magnetic_order": "none"}, "notes_on_the_results": {"notes": ["By Löwdin's projections in the DFT code, Ir1's d orbitals hold 8.16 electrons, and dxy + dx²−y² − (dxz + dyz)/2 − dz² is −0.17, with z along the axis of Vzz; Ir2's d orbitals hold 8.15 electrons, and dxy + dx²−y² − (dxz + dyz)/2 − dz² is −0.18, with z along the axis of Vzz; Ir3's d orbitals hold 8.08 electrons, and dxy + dx²−y² − (dxz + dyz)/2 − dz² is +0.11, with z along the axis of Vzz. These counts move charge from anions to cations, so they compare only between sites with like neighbours, and to about 0.03 electron. A positive imbalance makes Vzz more positive, but uneven p orbitals, which aren't counted, often outweigh it.", "The gradient at Ir1, Ir2 and Ir3 is less sure than the known error says.", "At Ca, Ta, Ga1 and Ga2, a coarser mesh of k-points may change the gradient by up to a quarter, or by 0.04 × 10²¹ V/m² where it is small."]}, "run_times": {"this_property": ["r²SCAN single point with electric field gradients (10 atoms, 2,250 k-points): 5.9 min on 4 vCPUs (Intel Xeon).", "r²SCAN single point with electric field gradients on a coarser k-mesh as a check (10 atoms, 968 k-points): 42 s on 4 vCPUs (Intel Xeon).", "r²SCAN single point (10 atoms, 486 k-points): 47 s on 4 vCPUs (AMD EPYC).", "Together these used 29 vCPU-minutes."]}}